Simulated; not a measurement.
{"material": "amorphous SiO₂/largely crystalline HfO₂ with an oxide layer of Pm", "family": "dipole layers between amorphous silica and largely crystalline hafnia", "design": {"dopant": "Pm", "codopant": null, "share": 50}, "added_cations_1e14_per_cm2": {"Pm": 7.26}, "method": "Learned potentials made this structure. NEP89 quenched the two films, and PET-MAD relaxed them, and then, with every mass set to 25 u, melted the middle of the stack at 5000 K, held it at 3200 K for 4.5 ps, cooled it to 1400 K in 9 ps and then to 100 K, and relaxed it. r²SCAN in our DFT code at 500 eV (PAW, Γ point, dipole correction) then relaxed it for up to 12 steps, towards 0.12 eV/Å. Atoms tagged 0 stayed where the potentials put them, and those tagged 2 moved as one body. The undoped stacks' and crystalline oxides' values were calculated beforehand in our DFT code, with the same PAW files. A threshold shift is the vacuum step of a blank, which is the same stack with a layer of HfO₂, less this stack's. The learned potential is poor for open 4f shells, so it melted La in place of Pm, and only the DFT relaxation tells the two apart. There Pm is trivalent, with its 4f electrons held in the core, so their levels are left out of the gap.", "check_against_measurements": "This method missed its check: for six elements, differences between mean shifts were 0.32 V off, where 0.25 was allowed and predicting no change gives 0.44. That supports a large change's direction, and not its size. The other quantities are unchecked. No measured shift was compared for Pm.", "limits": "There is no silicon channel, gate metal or fixed charge, and the layer was put at the interface by hand. The potentials have no explicit long-range electrostatics. PET-MAD's energies favour large dipoles more than r²SCAN's do, so it probably exaggerates differences between layers. The slab's free faces can set its gap. The melt's height is fixed by an assumed volume for each oxide, which the added thickness mostly repeats.", "note": "This is one small glass. Its step scatters from glass to glass by 0.6 to 1.2 V, depending on the layer, so only the mean of many is a prediction. A state's shares are as our DFT code divides it among the atoms, and another division would give other shares.", "caution": "Some of these results are doubtful; see the notes after them.", "zero_of_the_shifts": "The blank only adds HfO₂ to HfO₂, which should shift nothing, yet its vacuum step lies 0.26 ± 0.05 V from that of the stack with no layer, for an unknown cause. So the zero of these shifts is unsure by about that much, and those from the blank were mostly more negative than the measured ones.", "threshold_shift_of_all_cells_V": {"mean": -0.532, "standard_error": 0.08, "cells": 127, "mean_from_the_stack_with_no_layer": -0.267}, "r2SCAN": {"vacuum_step_hafnia_less_silica_eV": -1.325, "slab_gap_eV": 4.18, "highest_filled_state_shares": {"O": 0.95, "Si": 0.0, "Hf": 0.02, "Pm": 0.03}, "lowest_empty_state_shares": {"O": 0.39, "Si": 0.0, "Hf": 0.6, "Pm": 0.0}, "threshold_shift_V": 0.591, "largest_force_left_eV_per_angstrom": 0.11, "dopants": {"Pm": {"effective_coordination_number": 5.26, "oxygen_bond_angstrom": 2.366, "share_of_its_oxygens_on_Si": 0.55, "share_of_its_oxygens_on_Hf": 0.55}}, "Si_O_Si_bridges": 40, "oxygens_on_one_Si": 16, "O_O_bonds": 0}, "structure_from_the_learned_potentials": {"cell_angstrom": [10.5, 10.5, 30.0], "elements": "O O Si O O O O O O O Si O O O Si Si O O Si Si O O Si Si O O Si O Si Si O Si Si Si Si Si O Si Si O Si O Si O O O O O Si O O O O O O Si O O O O O O O Si O O Si O O O O O O Hf Hf Hf O O O Hf O O O O O Hf O O O Hf Hf Hf O O O Hf O O O O O Hf O O O O O O O Hf O O O O Hf O Hf O O Hf Hf O O O Hf O O O O O Hf O Hf Hf Hf Hf O Hf O O O Hf O Hf O O Pm O O Pm Pm O O Pm O Pm Pm O Pm O O O O Pm", "tags": "10100010110100101111011010000011100011111111101011110000100000100001011122112221211122111112122221211212212122121111121221112222222111121112222111111111111111111111", "positions_angstrom": [[8.532, 8.645, 10.391], [10.096, 2.97, 6.405], [2.921, 1.129, 12.465], [10.276, 7.886, 8.528], [8.275, 9.634, 7.885], [0.673, 5.413, 7.647], [0.187, 3.836, 11.05], [6.567, 9.819, 5.74], [1.304, 6.317, 10.077], [2.398, 10.21, 11.935], [7.968, 6.648, 6.754], [8.255, 6.658, 14.45], [10.433, 0.871, 7.95], [6.603, 4.826, 8.746], [8.742, 0.15, 15.883], [10.237, 1.318, 6.395], [7.476, 7.514, 17.013], [7.811, 1.436, 15.402], [9.031, 1.181, 12.217], [1.743, 6.758, 11.582], [8.426, 7.992, 5.898], [10.334, 0.348, 15.834], [8.504, 7.569, 15.75], [3.906, 7.888, 8.304], [5.982, 6.388, 10.915], [9.047, 0.356, 5.771], [1.273, 0.52, 8.781], [5.052, 3.951, 6.925], [8.095, 9.594, 6.272], [8.754, 8.41, 8.837], [8.089, 4.6, 10.861], [4.815, 7.601, 11.191], [4.288, 2.94, 10.503], [2.573, 0.771, 6.241], [4.541, 2.48, 7.376], [5.128, 10.182, 6.405], [4.199, 1.662, 11.549], [1.531, 2.987, 10.897], [0.952, 9.692, 11.426], [0.87, 8.149, 11.864], [6.559, 4.961, 10.358], [9.341, 2.284, 13.333], [5.122, 4.016, 15.296], [2.92, 3.814, 10.693], [1.72, 2.222, 12.334], [2.347, 10.496, 7.677], [7.728, 0.262, 12.555], [4.578, 6.407, 8.155], [9.243, 3.52, 10.372], [1.408, 5.79, 12.779], [5.581, 3.791, 10.926], [8.832, 2.001, 10.787], [7.896, 7.128, 8.323], [5.435, 1.147, 7.087], [3.135, 2.264, 6.579], [9.962, 4.317, 7.368], [10.228, 0.026, 12.08], [4.354, 2.448, 8.982], [2.32, 7.533, 8.066], [6.473, 6.124, 6.397], [8.878, 5.3, 6.644], [1.109, 0.936, 5.56], [4.336, 8.338, 9.809], [0.96, 6.769, 8.541], [9.624, 3.639, 8.814], [4.681, 8.892, 7.291], [5.628, 5.337, 7.548], [1.573, 1.854, 9.706], [3.78, 10.468, 5.481], [5.603, 8.559, 12.212], [5.092, 5.644, 15.336], [0.994, 9.836, 9.823], [5.818, 5.607, 22.508], [7.073, 2.105, 24.089], [8.611, 3.864, 19.16], [8.676, 0.29, 19.351], [8.541, 5.609, 22.695], [5.819, 2.106, 22.507], [5.781, 0.356, 24.464], [0.344, 4.911, 16.935], [5.779, 7.362, 24.464], [1.958, 7.235, 20.596], [10.186, 5.608, 18.822], [7.398, 2.091, 18.803], [0.526, 3.858, 24.456], [9.657, 7.357, 22.982], [3.159, 7.972, 15.687], [10.162, 9.134, 18.736], [8.067, 0.028, 17.373], [3.445, 0.168, 18.815], [6.357, 1.488, 17.09], [7.075, 9.104, 24.089], [2.136, 5.8, 17.013], [3.293, 2.108, 22.704], [5.822, 9.102, 22.506], [9.656, 3.857, 22.981], [0.527, 0.357, 24.457], [9.876, 3.911, 20.862], [8.543, 9.106, 22.696], [10.002, 0.258, 20.896], [5.421, 0.302, 15.896], [4.405, 7.36, 22.994], [7.113, 3.789, 20.547], [8.223, 7.355, 24.512], [2.968, 3.857, 24.516], [7.641, 5.868, 19.349], [5.78, 3.86, 24.464], [4.63, 3.829, 20.766], [8.22, 3.857, 24.508], [1.818, 9.106, 24.089], [4.803, 1.825, 18.596], [0.526, 7.357, 24.457], [1.86, 3.896, 20.054], [3.376, 1.037, 13.975], [5.922, 2.127, 20.38], [2.515, 0.602, 17.109], [0.756, 2.201, 20.414], [0.569, 5.601, 22.5], [9.842, 2.06, 19.046], [1.819, 5.605, 24.088], [7.075, 5.607, 24.089], [9.898, 7.375, 20.736], [4.6, 0.343, 20.823], [2.359, 8.948, 18.765], [9.656, 0.358, 22.983], [3.291, 9.11, 22.703], [2.967, 0.358, 24.519], [3.292, 5.609, 22.702], [0.566, 2.105, 22.502], [8.222, 0.356, 24.511], [4.407, 0.358, 22.995], [1.942, 0.596, 20.139], [8.865, 7.362, 18.743], [0.958, 8.988, 20.336], [5.937, 9.217, 20.411], [4.408, 3.86, 22.992], [5.866, 3.382, 16.618], [5.858, 5.5, 20.332], [4.864, 5.711, 18.597], [0.568, 9.102, 22.501], [8.539, 2.106, 22.695], [1.82, 2.107, 24.088], [2.965, 7.357, 24.517], [0.853, 5.66, 20.49], [1.307, 3.253, 17.38], [7.154, 0.456, 20.663], [1.352, 8.998, 16.731], [5.156, 7.377, 20.833], [3.528, 3.63, 15.42], [7.906, 8.364, 12.471], [5.796, 0.971, 13.79], [8.851, 4.13, 17.1], [3.398, 6.999, 11.767], [3.432, 3.969, 18.161], [5.07, 9.417, 18.593], [1.566, 2.072, 15.411], [2.713, 5.941, 14.646], [5.966, 3.348, 14.073], [4.98, 7.496, 17.055], [8.465, 9.16, 15.127], [0.302, 4.317, 15.052], [7.71, 8.777, 19.572], [9.902, 7.225, 16.591], [8.48, 3.92, 14.705]]}, "structure_after_r2SCAN": {"cell_angstrom": [10.5, 10.5, 30.0], "elements": "O O Si O O O O O O O Si O O O Si Si O O Si Si O O Si Si O O Si O Si Si O Si Si Si Si Si O Si Si O Si O Si O O O O O Si O O O O O O Si O O O O O O O Si O O Si O O O O O O Hf Hf Hf O O O Hf O O O O O Hf O O O Hf Hf Hf O O O Hf O O O O O Hf O O O O O O O Hf O O O O Hf O Hf O O Hf Hf O O O Hf O O O O O Hf O Hf Hf Hf Hf O Hf O O O Hf O Hf O O Pm O O Pm Pm O O Pm O Pm Pm O Pm O O O O Pm", "tags": "10100010110100101111011010000011100011111111101011110000100000100001011122112221211122111112122221211212212122121111121221112222222111121112222111111111111111111111", "positions_angstrom": [[8.548, 8.625, 10.392], [10.096, 2.97, 6.405], [3.018, 1.011, 12.345], [10.276, 7.886, 8.528], [8.275, 9.634, 7.885], [0.673, 5.413, 7.647], [0.182, 3.73, 11.077], [6.567, 9.819, 5.74], [1.294, 6.29, 10.075], [2.461, 10.15, 11.737], [7.968, 6.648, 6.754], [8.177, 6.527, 14.196], [10.433, 0.871, 7.95], [6.603, 4.826, 8.746], [8.727, -0.023, 15.626], [10.237, 1.318, 6.395], [7.245, 7.268, 16.718], [7.832, 1.312, 15.195], [9.025, 1.09, 12.092], [1.764, 6.714, 11.585], [8.426, 7.992, 5.898], [10.331, 0.081, 15.547], [8.326, 7.446, 15.51], [3.906, 7.888, 8.304], [6.048, 6.42, 10.92], [9.047, 0.356, 5.771], [1.273, 0.52, 8.781], [5.052, 3.951, 6.925], [8.095, 9.594, 6.272], [8.754, 8.41, 8.837], [8.099, 4.549, 10.849], [4.811, 7.59, 11.176], [4.31, 2.949, 10.498], [2.573, 0.771, 6.241], [4.541, 2.48, 7.376], [5.128, 10.182, 6.405], [4.297, 1.628, 11.498], [1.55, 2.924, 10.937], [0.967, 9.64, 11.354], [0.914, 8.12, 11.856], [6.584, 4.97, 10.358], [9.279, 2.245, 13.168], [5.074, 3.802, 15.158], [2.923, 3.775, 10.73], [1.815, 2.122, 12.351], [2.347, 10.496, 7.677], [7.745, 0.144, 12.442], [4.578, 6.407, 8.155], [9.244, 3.457, 10.361], [1.406, 5.733, 12.769], [5.57, 3.835, 10.928], [8.814, 1.914, 10.667], [7.896, 7.128, 8.323], [5.435, 1.147, 7.087], [3.135, 2.264, 6.579], [9.962, 4.317, 7.368], [10.299, 0.033, 12.029], [4.354, 2.448, 8.982], [2.32, 7.533, 8.066], [6.473, 6.124, 6.397], [8.878, 5.3, 6.644], [1.109, 0.936, 5.56], [4.362, 8.348, 9.795], [0.96, 6.769, 8.541], [9.624, 3.639, 8.814], [4.681, 8.892, 7.291], [5.628, 5.337, 7.548], [1.601, 1.818, 9.723], [3.78, 10.468, 5.481], [5.565, 8.57, 12.21], [4.884, 5.416, 15.181], [0.946, 9.796, 9.756], [5.768, 5.343, 22.254], [7.023, 1.841, 23.835], [8.488, 3.632, 19.005], [8.624, 0.013, 19.123], [8.491, 5.345, 22.44], [5.769, 1.841, 22.253], [5.731, 0.092, 24.21], [0.428, 4.071, 17.02], [5.729, 7.098, 24.209], [1.893, 6.992, 20.409], [10.091, 5.334, 18.534], [7.323, 1.832, 18.635], [0.476, 3.593, 24.201], [9.607, 7.093, 22.728], [2.862, 7.492, 15.648], [10.084, 8.899, 18.516], [8.081, -0.152, 17.127], [3.378, -0.172, 18.487], [6.36, 1.324, 16.867], [7.025, 8.84, 23.835], [2.051, 5.199, 17.054], [3.243, 1.844, 22.449], [5.771, 8.838, 22.252], [9.606, 3.593, 22.727], [0.477, 0.092, 24.202], [9.808, 3.665, 20.622], [8.493, 8.842, 22.441], [9.969, 0.014, 20.643], [5.461, 0.154, 15.671], [4.355, 7.096, 22.739], [7.015, 3.53, 20.371], [8.172, 7.091, 24.258], [2.918, 3.593, 24.261], [7.56, 5.603, 19.09], [5.73, 3.595, 24.21], [4.54, 3.556, 20.445], [8.17, 3.593, 24.254], [1.768, 8.842, 23.835], [4.727, 1.518, 18.336], [0.476, 7.093, 24.202], [1.766, 3.679, 19.765], [3.506, 0.789, 13.828], [5.847, 1.822, 20.143], [2.558, 0.062, 16.703], [0.719, 1.942, 20.132], [0.519, 5.337, 22.245], [9.773, 1.835, 18.81], [1.769, 5.341, 23.834], [7.024, 5.343, 23.835], [9.834, 7.107, 20.458], [4.548, 0.061, 20.563], [2.245, 8.646, 18.534], [9.606, 0.094, 22.729], [3.241, 8.846, 22.449], [2.917, 0.094, 24.264], [3.242, 5.345, 22.448], [0.516, 1.841, 22.247], [8.172, 0.092, 24.256], [4.357, 0.094, 22.74], [1.905, 0.356, 19.826], [8.785, 7.114, 18.427], [0.889, 8.738, 20.093], [5.869, 8.936, 20.147], [4.357, 3.596, 22.738], [5.784, 3.234, 16.531], [5.79, 5.255, 20.083], [4.796, 5.478, 18.37], [0.518, 8.838, 22.247], [8.489, 1.842, 22.441], [1.77, 1.843, 23.833], [2.915, 7.093, 24.262], [0.772, 5.445, 20.226], [1.541, 2.496, 17.338], [7.097, 0.163, 20.433], [1.19, 8.699, 16.548], [5.087, 7.109, 20.612], [3.51, 3.29, 15.22], [7.788, 8.282, 12.398], [5.862, 0.866, 13.619], [8.817, 3.72, 16.915], [3.417, 6.924, 11.687], [3.502, 3.634, 18.097], [4.963, 9.044, 18.342], [1.761, 1.623, 15.23], [2.478, 5.462, 14.726], [6.036, 3.175, 13.996], [4.802, 7.16, 16.842], [8.285, 9.034, 14.857], [0.439, 3.865, 15.079], [7.635, 8.515, 19.289], [9.701, 7.26, 16.396], [8.516, 3.706, 14.622]]}, "notes_on_the_results": {"known_limit": "Where our DFT code holds a lanthanide's 4f shell in the core, it uses pslibrary's PAW files with an added f projector. That projector was set by agreement with VASP, so a repeat in VASP isn't wholly independent. "}, "run_times": ["melt and quench of 2 cells with the learned potential PET-MAD, 64 runs (164 atoms): 2,072 to 5,028 s each on 4 vCPUs (AMD EPYC, Intel Xeon).", "r²SCAN relaxation in our DFT code, 128 runs (164 atoms): 156 to 1,005 s each on 16 vCPUs (AMD EPYC, Intel Xeon).", "HSE06 single point in our DFT code, 4 runs (164 atoms): 430 to 716 s each on 16 vCPUs (AMD EPYC, Intel Xeon)."]}